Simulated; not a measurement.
{"formula": "ScTi2NiCu2Al3", "space_group": "Amm2", "property": "electric field gradients and quadrupole couplings", "method": {"name": "r²SCAN", "program": "our DFT code", "known_error": "In our tests on 74 crystals, 83 quadrupole couplings of various elements lay typically 10% from the measured ones, and within 25% four times in five, though small ones can be far off."}, "notes": ["The gradients are for atoms at rest. Vzz is the tensor's principal value of largest size. A coupling is the size of eQVzz/h, for the isotope's tabulated quadrupole moment Q (Stone, IAEA, INDC(NDS)-0833, 2021). A site's number counts its element's sites in the structure's order.", "The gradient at Ni is less sure than the known error says. In our repeats of gradients over 0.3 × 10²¹ V/m² that passed our other checks, our DFT code's and VASP's sizes differed by over a quarter at 17 of 48 sites of Ni and 12 of 44 of Ir, against 4% of all others."], "caution": "Some of these results are doubtful; see the notes after them.", "structure": {"cell": {"a": 3.857, "b": 11.022, "c": 6.359}, "sites": [["Sc", "2a", 0, 0, 0], ["Ti", "4d", 0, 0.2049, 0.3832], ["Ni", "2a", 0, 0, 0.577], ["Cu", "4e", 0.5, 0.1698, 0.0887], ["Al", "2b", 0.5, 0, 0.3436], ["Al", "4e", 0.5, 0.1241, 0.7069]], "relaxed_in": "r²SCAN", "starting_structure": "a calculated one from the Open Quantum Materials Database"}, "values": {"sites": {"Sc": {"Vzz_1e21_V_per_m2": -2.0, "asymmetry": 0.7, "isotope": "45Sc", "quadrupole_coupling_size_MHz": 10.6, "highest_NQR_line_MHz": 2.16}, "Ti": {"Vzz_1e21_V_per_m2": -2.59, "asymmetry": 0.49, "isotope": "49Ti", "quadrupole_coupling_size_MHz": 15.5, "highest_NQR_line_MHz": 3.24}, "Ni": {"Vzz_1e21_V_per_m2": -3.83, "asymmetry": 0.3, "isotope": "61Ni", "quadrupole_coupling_size_MHz": 15.0, "highest_NQR_line_MHz": 7.61}, "Cu": {"Vzz_1e21_V_per_m2": -2.61, "asymmetry": 0.5, "Vzz_axis": "along a", "isotope": "63Cu", "quadrupole_coupling_size_MHz": 13.9, "highest_NQR_line_MHz": 7.23}, "Al1": {"Vzz_1e21_V_per_m2": -0.67, "asymmetry": 0.03, "isotope": "27Al", "quadrupole_coupling_size_MHz": 2.36, "highest_NQR_line_MHz": 0.708}, "Al2": {"Vzz_1e21_V_per_m2": -0.33, "asymmetry": 0.85, "isotope": "27Al", "quadrupole_coupling_size_MHz": 1.17, "highest_NQR_line_MHz": 0.318}}}, "ground_state": {"method": "r²SCAN", "program": "our DFT code", "energy_above_hull_meV_per_atom": 40, "magnetic_order": "none"}, "notes_on_the_results": {"notes": ["By Löwdin's projections, Cu's d orbitals hold 9.64 electrons, and dxy + dx²−y² − (dxz + dyz)/2 − dz² is 0.00, with z along the axis of Vzz. These counts move charge from anions to cations, so they compare only between sites with like neighbours, and to about 0.03 electron. A positive imbalance makes Vzz more positive, but uneven p orbitals, which aren't counted, often outweigh it.", "At Sc, Ti, Ni, Al1 and Al2, a coarser mesh of k-points may change the gradient by up to a quarter, or by 0.04 × 10²¹ V/m² where it is small.", "Where the asymmetry is near 1, Vzz's sign and axis say little."]}, "run_times": {"this_property": ["Our DFT code, r²SCAN single point with electric field gradients, 2 runs (9 atoms): 26 s (1,400 k-points) and 46 s (2,970 k-points) on 16 vCPUs (AMD EPYC).", "Our DFT code, r²SCAN single point (9 atoms, 704 k-points): 63 s on 4 vCPUs (AMD EPYC).", "Together these used 23 vCPU-minutes."]}}